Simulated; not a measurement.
{"property": "adsorption energy", "adsorbate": "ZrCl4", "adsorbate_name": "zirconium tetrachloride", "adsorbate_formula": "Cl4Zr", "surface": "Ru(0001), with a quarter layer of O in hcp hollows (2×2)", "series": ["Adsorption of compounds of Zr on Ru(0001), with a quarter layer of O in hcp hollows (2×2), changing the ligands", "Adsorption of the compounds MCl4 on Ru(0001), with a quarter layer of O in hcp hollows (2×2), changing the central atom M", "Adsorption of ZrCl4 on metals with adsorbed O, changing the metal, with its usual cover of O", "Adsorption of ZrCl4 on the metals, nitrides and oxides that meet in selective deposition, changing the surface", "Adsorption of ZrCl4 on Ru(0001), changing how the surface is ended"], "definition": "The energy of the slab with one adsorbate, less those of the relaxed clean slab and the free adsorbate, so that a negative one means binding. It has no zero-point, thermal or spin–orbit term.", "method": "Plane-wave PAW DFT, with a dipole correction and Gaussian smearing of 0.2 eV, extrapolated to none. r²SCAN+rVV10 relaxed the slabs at a cutoff of 570 eV with a shifted 2×2 mesh, and their energies are single points with a shifted 3×3 mesh. rev-vdW-DF2 and vdW-DF2 each relaxed the lowest structure and its references again, with no search of its own (so a looser form may be lower in it) and with the slab scaled to its own lattice, at 510 eV (570 for vdW-DF2). The free adsorbate is in a box, at Γ with 0.01 eV of smearing. The DFT code's cutoffs are the middle of a smooth edge, and its single points have its search for lower electronic states. The slab's runs have no spin.", "slab": "The slab was cut from the bulk crystal, with 4 atomic layers. The lowest 2 are held at the bulk's places. Its cell has 64 Ru and 4 O, and one adsorbate on one side, which is 0.99 per nm².", "search": "The learned potential PET-MAD with D3 and another learned potential proposed poses from 208 starts and 48 further moves. DFT took a few steps in 10 trials, and went on to relax 5. The search was for the whole molecule, and didn't look for its reactions, whose products may lie much lower. Starts were put in contact, so a barrier may lie between the gas and a structure here.", "known_errors": "This sort of face wasn't checked against measurements. On others r²SCAN+rVV10 mostly bound small adsorbates too strongly, with mean errors of 23% for atoms, radicals and CO on bare metals, 31% for other molecules there and 41% on bare conducting compounds. Against the RPA on its own structures, on Cu, Ru, Mo and TiN, r²SCAN+rVV10 bound molecules more strongly by 0.42 eV on average (44%, in 38 cases), and atoms and radicals by 0.45 eV (12%, in 17). rev-vdW-DF2 did so by 21% and 13%. In 70 random cases, two searches that were at least as thorough as this one differed by over 0.05 eV in five (by up to 1.2 eV, or about 50%), and in a sixth only one of them found a minimum with the molecule whole. So a lower structure is missed in a few per cent or more. In 25 cases, 1.3 to 2 times the area moved the energy by 0.02 eV on average (1%), and 0.19 at most. On ten metallic faces two more held layers moved CO's and O's energies by 0.06 eV on average (2%), and by 0.13 at most.", "adsorption_energy_eV": {"r²SCAN+rVV10": -2.89, "rev-vdW-DF2": -2.43, "vdW-DF2": -1.7}, "agreement": "The 3 functionals agree on the sign. They span 1.19 eV, or 41% of r²SCAN+rVV10's value.", "log10_of_the_desorption_rate_per_s": {"about": "Only an estimate, which takes the binding energy for the barrier. Its prefactor of 1e16 per second is assumed, and could be off by two or three powers of ten. Each 0.1 eV of error in the energy is about another, and r²SCAN+rVV10 mostly binds too strongly, so the true rate is probably higher, and may lie outside the range. A reaction may come first.", "150 °C": {"r²SCAN+rVV10": -18, "range_over_the_functionals": [-18, -4]}, "300 °C": {"r²SCAN+rVV10": -9, "range_over_the_functionals": [-9, 1]}}, "in_r²SCAN+rVV10": {"geometry": {"about": "A bond here is a distance within 0.4 Å of the sum of two covalent radii, or 0.3 Å with H.", "binding": "Its Zr is bonded to 1 O and 1 Ru of the surface; 2 of its Cl are each bonded to 1 Ru of the surface; 1 of its Cl is bonded to 2 Ru of the surface.", "bonds_to_the_surface": {"adsorbate Zr (which had bonds to 4 Cl) to surface Ru (which had 1 O among its neighbours)": {"ang": [2.73], "bond_index_ICOBI": [0.35]}, "adsorbate Zr (which had bonds to 4 Cl) to surface O (which had bonds to 3 Ru)": {"ang": [2.02], "bond_index_ICOBI": [0.77]}, "adsorbate Cl (which had bonds to 1 Zr) to surface Ru": {"ang": [2.48, 2.48], "bond_index_ICOBI": [0.29, 0.29]}, "adsorbate Cl (which had bonds to 1 Zr) to surface Ru (which had 1 O among its neighbours)": {"ang": [2.69, 2.7], "bond_index_ICOBI": [0.15, 0.14]}}, "height_of_its_lowest_Cl_over_the_outermost_O_ang": 1.21, "its_most_changed_bonds_free_and_adsorbed_ang": {"Zr–Cl": [[2.323, 2.553], [2.323, 2.551], [2.323, 2.517], [2.324, 2.354]]}, "largest_move_in_the_slab_but_for_H_ang": {"O": 0.21}, "shortest_distance_to_its_periodic_images_ang": 5.7}, "parts_of_the_energy_eV": {"straining_the_slab": 0.55, "straining_the_adsorbate": 2.0, "between_its_periodic_images_without_the_slab": -0.01, "joining_the_two_in_those_shapes": -5.43}, "rVV10's_term_within_the_whole_eV": -0.83, "bader_charges_e": {"net_on_the_adsorbate's_atoms": -0.04, "at_its_closest_bonds_before_and_after": {"adsorbate Zr (which had bonds to 4 Cl)": [2.35, 2.33], "surface O (which had bonds to 3 Ru)": [-0.93, -1.1], "surface Ru": [-0.01, 0.12], "adsorbate Cl (which had bonds to 1 Zr)": [-0.59, -0.6]}}, "dipole_of_the_free_adsorbate_debye": 0.01, "work_function_clean_and_covered_eV": [5.29, 5.46], "d_band_centre_of_the_clean_site_from_the_fermi_level_eV": {"Ru": -1.81}, "vibrations": {"about": "Harmonic and unscaled. The slab is fixed but for atoms bonded to the adsorbate (unless 6.5 or more times as heavy as their partner), so some modes are partly the slab's. The zero-point change is with all of it fixed. The adsorbed list has only modes with over 12% of their kinetic energy on the adsorbate, so it may lack the Zr–O stretching against the surface, in which mostly the slab's lighter atom moves. Modes against the surface are rough, and those under 100 cm⁻¹ aren't listed.", "free_per_cm": [425, 423, 422, 373, 105, 104, 104], "adsorbed_per_cm": [521, 381, 272, 266, 246, 241, 227, 210, 169, 159, 158, 148, 145, 121, 107], "change_of_zero_point_energy_on_adsorption_eV": 0.02}, "other_relaxed_structures": [{"binding": "Its Zr is bonded to 1 O of the surface; 2 of its Cl are each bonded to 1 Ru of the surface; 1 of its Cl is bonded to 2 Ru of the surface. Within the slab 1 Ru–O bond opened and 1 Ru–O bond formed.", "closest_bonds": ["adsorbate Zr (which had bonds to 4 Cl) to surface O (which had bonds to 3 Ru), 1.99 Å", "adsorbate Cl (which had bonds to 1 Zr) to surface Ru, 2.47 Å"], "energy_from_the_same_zero_eV": -2.88}, {"binding": "Its Zr is bonded to 1 O and 1 Ru of the surface; 2 of its Cl are each bonded to 1 Ru of the surface; 1 of its Cl is bonded to 3 Ru of the surface. Within the slab 1 Ru–O bond opened and 1 Ru–O bond formed.", "closest_bonds": ["adsorbate Zr (which had bonds to 4 Cl) to surface O (which had bonds to 3 Ru), 1.94 Å", "adsorbate Zr (which had bonds to 4 Cl) to surface Ru (which had 1 O among its neighbours), 2.85 Å"], "energy_from_the_same_zero_eV": -2.8}, {"binding": "It is split into Cl3Zr (bonded to the surface's O and Ru) and Cl (bonded to the surface's Ru). Within the adsorbate 1 Zr–Cl bond opened.", "energy_from_the_same_zero_eV": -2.33}], "structure": {"about": "In Å, from the slab's nearest atom, with z along the outward normal.", "cell_ang": [[10.788, 0.0, 0.0], [-5.394, 9.343, 0.0], [0.0, 0.0, 28.0]], "adsorbate": ["Zr -1.35 -0.78 1.28", "Cl -0.08 -2.98 1.09", "Cl -2.63 1.43 1.09", "Cl -3.52 -2.04 1.04", "Cl -0.56 -0.31 3.45"], "nearest_atoms_of_the_slab": ["O 0.00 0.00 0.00", "Ru -2.68 1.55 -1.38", "Ru -0.01 -3.09 -1.38", "Ru -2.72 -3.05 -1.32", "Ru -4.00 -0.82 -1.32", "Ru -1.36 -0.78 -1.46", "O -2.70 -4.75 -0.24", "O -5.46 0.04 -0.24", "Ru -5.42 -3.12 -1.43", "O 2.71 -4.66 -0.23", "Ru 1.41 -0.81 -1.36", "Ru 0.00 1.63 -1.36", "Ru 2.69 -3.02 -1.35", "Ru -1.27 3.85 -1.34", "Ru -5.41 1.66 -1.35", "Ru -1.26 -5.51 -1.35", "Ru 1.27 -5.49 -1.34"]}}, "as_the_other_functionals_relaxed_it": {"rev-vdW-DF2": {"lattice_longer_by_percent": 0.5, "bond_from_its_Zr_to_Ru_ang": 2.75}, "vdW-DF2": {"lattice_longer_by_percent": 3.6, "binding": "Its Zr is bonded to 1 O of the surface; 2 of its Cl are each bonded to 1 Ru of the surface.", "bond_from_its_Zr_to_O_ang": 2.12}}, "orbital_levels_from_the_vacuum_eV": {"about": "An empty level within 1.2 eV of the vacuum is left out.", "r²SCAN+rVV10": {"free_adsorbate": {"highest_filled": -8.67, "lowest_empty": -3.37}}}, "runs_below": "They are those on the slab with its adsorbate, and any that ran out of memory. The references' had like inputs, and are left out with their warnings. The first steps were stopped after six on purpose, which the DFT code can call a failure.", "run_times": ["relaxations with a learned potential, and not DFT (73 atoms): 22 s on one shared H100.", "search for poses with the learned potential PET-MAD-S 1.6.0 and D3 (73 atoms): 449 s on 16 vCPUs (Intel Xeon).", "r²SCAN+rVV10 first steps from several poses in the DFT code, 3 runs (73 atoms): 289 to 686 s each on 8 vCPUs (AMD EPYC).", "r²SCAN+rVV10 relaxation, 4 runs (73 atoms): 105 to 595 s each on 8 vCPUs (AMD EPYC).", "r²SCAN+rVV10 forces at displaced structures, for vibrations, in the DFT code (73 atoms): 3,932 s on 8 vCPUs (AMD EPYC).", "run in the DFT code that needed more memory: 1,049 s on 8 vCPUs (Intel Xeon).", "r²SCAN+rVV10 single point (73 atoms): 459 s on 16 vCPUs (Intel Xeon).", "r²SCAN+rVV10 single point, 3 runs (73 atoms): 419 to 885 s each on 8 vCPUs (AMD EPYC, Intel Xeon).", "rev-vdW-DF2 relaxation (73 atoms): 96 s on 8 vCPUs (AMD EPYC).", "rev-vdW-DF2 single point (73 atoms): 95 s on 8 vCPUs (AMD EPYC).", "vdW-DF2 relaxation (73 atoms): 841 s on 8 vCPUs (Intel Xeon).", "vdW-DF2 single point (73 atoms): 392 s on 8 vCPUs (Intel Xeon)."]}